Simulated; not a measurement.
{"material": "P6₃/mmc C(0001) on I4/mmm TaNi₂(110)", "family": "joints between two conductors", "design": {"substrate": "TaNi2", "film": "C P6_3/mmc", "fit": 1}, "method": "One abrupt interface between two stoichiometric slabs in vacuum, at 0 K, with the film strained to the substrate. Indices are on the axes of each space group's standard setting. Each crystal was relaxed beforehand in r²SCAN+rVV10 in VASP. The learned potential PET-MAD ranked its faces and endings, and with D3 chose the arrangement, and but for magnetic metals and some other magnets set the film's thinning and inner displacements and each slab's far face, which DFT holds as they are. r²SCAN+rVV10 in our DFT code (PAW, 480 eV, dipole correction) relaxed up to 6 Å on each side of the interface, and the same atoms of each slab alone, for up to three pairs of endings. The values are those of the pair with the highest work of separation less the cost of its two cuts, which is the potential's less what the bare slabs gain in DFT.", "check_against_measurements": {"summary": "The works were compared with published values for 30 pairs. The 6 pairs of solid elements, whose values rest on estimated surface energies, were 0.27 J/m² off (root mean square), but the 24 of a metal on a carbide, nitride or boride, mostly measured as liquid drops and then raised by 28% (the median by which the solid metals' calculated surface energies exceed their liquids' measured surface tensions), were 1.3 J/m² too high on average, and their differences hardly beat predicting none (1.15 against 1.26 J/m²). The work functions of 41 faces, nearly all of elements, were 0.31 eV off, and 0.11 eV too low on average. Works between other compounds, and the distance, are unchecked. About a fifth of the library was added after this comparison: most of its magnets, ordered alloys and semimetals, every crystal of over 24 atoms, and those with Pr, Nd or a noble gas.", "properties": {"work of separation": {"bar": "missed, with an error in a change of 1.18 J/m², against a bar of 0.45 and 1.44 for predicting no change", "least_change_taken_as_resolved": "1.45 J/m²"}, "contact potential": {"bar": "missed, with an error in a change of 0.41 eV, against a bar of 0.30 and 0.82 for predicting no change", "least_change_taken_as_resolved": "0.45 eV"}}}, "warnings": ["Nothing tests how far the two crystals would react in time, or whether this interface could be grown. Other faces, endings or oxygen contents can give very different values."], "caution": "Some of these results are doubtful; see the notes after them.", "substrate": {"formula": "TaNi2", "space_group": "I4/mmm", "lattice_lengths_A": [3.135, 3.135, 7.807], "face": "(110)", "cells_in_the_ending": 1, "outer_planes_before_relaxing": "TaNi₂, TaNi₂ at 2.2 Å", "on_the_relaxed_bare_face": "each element's outermost atom lies at a depth of 0.0 Å for Ta and 0.1 Å for Ni", "bare_work_function_eV": 4.91}, "film": {"formula": "C", "space_group": "P6_3/mmc", "lattice_lengths_A": [2.456, 2.456, 6.64], "face": "(0001)", "cells_in_the_ending": 1, "outer_planes_before_relaxing": "C₂, C₂ at 3.3 Å", "note": "The lattice lengths are the unstrained crystal's, and the bare levels the strained film's.", "bare_work_function_eV": 4.41}, "fit": "13 cells of C(0001) on 4 of TaNi₂(110), with [2-750] along [1-10], in 69.2 Å² and 176 atoms; the film is strained by +1.8% and +0.1% in the plane and +0.3% along its normal", "values": {"work_of_separation_J_per_m2": 0.61, "shortest_distance_across_A": 2.24, "contact_potential_eV": -0.5}, "standard_errors": {}, "definitions": {"work_of_separation_J_per_m2": "The energy to part the interface into two relaxed slabs, with the film still strained.", "shortest_distance_across_A": "The shortest distance between an atom of the substrate and one of the film.", "contact_potential_eV": "The film's work function less the substrate's, on the bare faces that join."}, "search": ["the learned potential PET-MAD, with D3's dispersion, relaxed 32 placings, and has a work of separation of 0.76 J/m² for this one", "TaNi₂ ends, before relaxing and in one cell of its face, in TaNi₂, TaNi₂ at 2.2 Å", "C ends, before relaxing and in one cell of its face, in C₂, C₂ at 3.3 Å"], "other_endings": [], "bonding": "shortest distance across 2.24 Å (C–Ni, the film's atom first); contacts within 1.17 times their covalent radii and 0.7 Å of both atoms' shortest: C–Ni 2.9 per nm² at 2.24–2.25 Å, C–Ta 23.1 per nm² at 2.37–2.87 Å", "structure": {"cell_A": [[8.867, 0.0, 0.0], [-4.433, 7.807, 0.0], [0.0, 0.0, 38.4]], "symbols": "Ta Ni Ni Ta Ni Ni Ta Ni Ni Ta Ni Ni Ta Ni Ni Ta Ni Ni Ta Ni Ni Ta Ni Ni Ta Ni Ni Ta Ni Ni Ta Ni Ni Ta Ni Ni Ta Ni Ni Ta Ni Ni Ta Ni Ni Ta Ni Ni Ta Ni Ni Ta Ni Ni Ta Ni Ni Ta Ni Ni Ta Ni Ni Ta Ni Ni Ta Ni Ni Ta Ni Ni C C C C C C C C C C C C C C C C C C C C C C C C C C C C C C C C C C C C C C C C C C C C C C C C C C C C C C C C C C C C C C C C C C C C C C C C C C C C C C C C C C C C C C C C C C C C C C C C C C C C C C C C", "substrate_atoms": 72, "positions_from_the_learned_potential_A": [[2.21, 0.0, 7.25], [2.22, 2.62, 7.32], [-0.0, 1.28, 7.32], [4.43, 7.81, 9.44], [-0.01, 2.62, 9.42], [2.2, 1.28, 9.42], [2.22, 0.0, 11.64], [2.22, 2.6, 11.64], [-0.0, 1.3, 11.64], [4.4, 7.81, 13.85], [-0.05, 2.6, 13.83], [2.17, 1.3, 13.85], [2.22, 0.0, 16.05], [2.22, 2.62, 16.07], [0.0, 1.29, 16.03], [8.85, 0.0, 18.3], [-0.0, 2.63, 18.1], [2.2, 1.29, 18.16], [-0.0, 3.9, 7.25], [-0.0, 6.53, 7.32], [-2.22, 5.18, 7.32], [6.64, 3.9, 9.44], [-2.23, 6.53, 9.42], [-0.01, 5.18, 9.42], [0.0, 3.9, 11.64], [0.0, 6.51, 11.64], [-2.22, 5.2, 11.64], [6.62, 3.9, 13.88], [-2.26, 6.5, 13.87], [-0.05, 5.2, 13.82], [-0.01, 3.91, 16.04], [0.02, 6.53, 16.01], [-2.2, 5.18, 16.11], [6.63, 3.91, 18.51], [-2.29, 6.52, 18.14], [-0.05, 5.23, 18.09], [6.65, 0.0, 7.25], [6.65, 2.62, 7.32], [4.43, 1.28, 7.32], [-0.01, 7.81, 9.44], [4.42, 2.62, 9.42], [6.64, 1.28, 9.42], [6.65, 0.0, 11.64], [6.65, 2.6, 11.64], [4.43, 1.3, 11.64], [4.4, 0.0, 13.84], [4.38, 2.61, 13.83], [6.6, 1.31, 13.88], [6.65, 0.0, 16.06], [6.66, 2.63, 16.12], [4.44, 1.28, 16.03], [-0.02, 7.8, 18.29], [4.44, 2.58, 18.11], [6.67, 1.28, 18.15], [4.43, 3.9, 7.25], [4.43, 6.53, 7.32], [2.22, 5.18, 7.32], [2.21, 3.9, 9.44], [2.2, 6.53, 9.42], [4.42, 5.18, 9.42], [4.43, 3.9, 11.64], [4.43, 6.51, 11.64], [2.22, 5.2, 11.64], [2.19, 3.9, 13.86], [2.17, 6.51, 13.86], [4.38, 5.2, 13.84], [4.44, 3.9, 16.05], [4.45, 6.52, 16.04], [2.23, 5.19, 16.08], [2.19, 3.9, 18.31], [2.19, 6.52, 18.16], [4.39, 5.17, 18.11], [2.86, 3.78, 31.15], [1.84, 2.78, 31.15], [2.86, 3.8, 27.64], [1.5, 4.2, 27.64], [2.87, 3.76, 24.16], [1.84, 2.76, 24.17], [2.87, 3.73, 20.73], [1.49, 4.12, 20.74], [1.15, 5.58, 31.15], [0.13, 4.58, 31.15], [1.16, 5.6, 27.64], [-0.21, 6.0, 27.64], [1.16, 5.56, 24.16], [0.14, 4.56, 24.16], [1.16, 5.53, 20.75], [-0.2, 5.92, 20.73], [0.47, 3.18, 31.15], [-0.55, 2.18, 31.15], [0.47, 3.2, 27.64], [-0.89, 3.6, 27.64], [0.48, 3.16, 24.15], [-0.54, 2.16, 24.15], [0.48, 3.11, 20.72], [-0.89, 3.52, 20.73], [-0.55, 7.38, 31.15], [-1.57, 6.38, 31.15], [-0.55, 7.4, 27.64], [-1.91, 7.8, 27.64], [-0.55, 7.36, 24.15], [-1.57, 6.36, 24.16], [-0.55, 7.32, 20.74], [-1.91, 7.73, 20.76], [-1.23, 4.98, 31.15], [-2.26, 3.98, 31.15], [-1.23, 5.0, 27.64], [-2.6, 5.4, 27.64], [-1.23, 4.96, 24.16], [-2.25, 3.96, 24.16], [-1.22, 4.91, 20.74], [-2.58, 5.33, 20.73], [6.95, 2.58, 31.15], [5.93, 1.58, 31.15], [6.95, 2.6, 27.64], [5.59, 3.0, 27.64], [6.96, 2.56, 24.16], [5.93, 1.56, 24.16], [6.95, 2.52, 20.73], [5.59, 2.93, 20.73], [2.18, 1.38, 31.15], [1.15, 0.37, 31.15], [2.18, 1.4, 27.64], [0.81, 1.8, 27.64], [2.18, 1.36, 24.16], [1.16, 0.36, 24.16], [2.18, 1.32, 20.75], [0.82, 1.72, 20.75], [-2.94, 6.78, 31.15], [4.91, 5.78, 31.15], [-2.94, 6.8, 27.64], [4.57, 7.2, 27.64], [-2.93, 6.76, 24.16], [4.91, 5.76, 24.16], [-2.92, 6.73, 20.73], [4.57, 7.12, 20.73], [5.24, 4.38, 31.15], [4.22, 3.38, 31.15], [5.25, 4.4, 27.64], [3.88, 4.8, 27.64], [5.25, 4.36, 24.15], [4.23, 3.36, 24.15], [5.26, 4.33, 20.74], [3.89, 4.74, 20.72], [4.56, 1.98, 31.15], [3.54, 0.97, 31.15], [4.57, 2.0, 27.64], [3.2, 2.4, 27.64], [4.57, 1.96, 24.15], [3.55, 0.95, 24.15], [4.56, 1.93, 20.72], [3.2, 2.32, 20.74], [-0.21, 0.78, 31.15], [3.2, 7.58, 31.15], [-0.21, 0.8, 27.64], [7.29, 1.2, 27.64], [-0.2, 0.76, 24.16], [3.21, 7.56, 24.16], [-0.21, 0.72, 20.72], [7.29, 1.12, 20.72], [3.54, 6.18, 31.15], [2.52, 5.18, 31.15], [3.54, 6.2, 27.64], [2.18, 6.6, 27.64], [3.54, 6.16, 24.15], [2.53, 5.16, 24.16], [3.55, 6.12, 20.75], [2.18, 6.53, 20.75], [6.27, 0.18, 31.15], [0.81, 6.98, 31.15], [6.27, 0.2, 27.64], [4.91, 0.6, 27.64], [6.28, 0.16, 24.16], [0.82, 6.97, 24.16], [6.28, 0.12, 20.76], [4.91, 0.53, 20.73]], "relaxed_positions_A": [[2.21, 0.0, 7.25], [2.22, 2.62, 7.32], [-0.0, 1.28, 7.32], [4.43, 7.81, 9.44], [-0.01, 2.62, 9.42], [2.2, 1.28, 9.42], [2.22, 0.0, 11.64], [2.22, 2.6, 11.64], [0.0, 1.3, 11.64], [4.43, 7.8, 13.86], [-0.0, 2.6, 13.83], [2.22, 1.31, 13.88], [2.22, -0.0, 16.07], [2.21, 2.61, 16.18], [-0.01, 1.27, 16.06], [8.86, -0.0, 18.32], [0.05, 2.63, 18.09], [2.24, 1.3, 18.28], [-0.0, 3.9, 7.25], [-0.0, 6.53, 7.32], [-2.22, 5.18, 7.32], [6.64, 3.9, 9.44], [-2.23, 6.53, 9.42], [-0.01, 5.18, 9.42], [0.0, 3.9, 11.64], [0.0, 6.51, 11.64], [-2.22, 5.2, 11.64], [6.65, 3.9, 13.88], [-2.23, 6.49, 13.89], [-0.0, 5.21, 13.83], [-0.02, 3.91, 16.03], [0.0, 6.54, 16.02], [-2.21, 5.18, 16.16], [6.65, 3.9, 18.55], [-2.32, 6.51, 18.19], [-0.04, 5.26, 18.07], [6.65, 0.0, 7.25], [6.65, 2.62, 7.32], [4.43, 1.28, 7.32], [-0.01, 7.81, 9.44], [4.42, 2.62, 9.42], [6.64, 1.28, 9.42], [6.65, 0.0, 11.64], [6.65, 2.6, 11.64], [4.43, 1.3, 11.64], [4.43, 0.0, 13.84], [4.43, 2.6, 13.83], [6.65, 1.31, 13.89], [6.64, -0.0, 16.08], [6.63, 2.62, 16.18], [4.42, 1.27, 16.04], [-0.01, 7.79, 18.33], [4.46, 2.54, 18.09], [6.73, 1.29, 18.2], [4.43, 3.9, 7.25], [4.43, 6.53, 7.32], [2.22, 5.18, 7.32], [2.21, 3.9, 9.44], [2.2, 6.53, 9.42], [4.42, 5.18, 9.42], [4.43, 3.9, 11.64], [4.43, 6.51, 11.64], [2.22, 5.2, 11.64], [2.22, 3.9, 13.89], [2.21, 6.49, 13.89], [4.43, 5.2, 13.84], [4.45, 3.89, 16.05], [4.43, 6.52, 16.08], [2.21, 5.19, 16.2], [2.2, 3.89, 18.38], [2.19, 6.51, 18.3], [4.37, 5.16, 18.12], [2.96, 3.82, 30.71], [1.94, 2.81, 30.71], [2.97, 3.84, 27.21], [1.6, 4.24, 27.21], [2.81, 3.77, 23.89], [1.79, 2.77, 23.88], [2.92, 3.75, 20.65], [1.54, 4.14, 20.65], [1.26, 5.62, 30.71], [0.24, 4.62, 30.71], [1.26, 5.64, 27.21], [-0.1, 6.04, 27.21], [1.11, 5.57, 23.88], [0.09, 4.57, 23.88], [1.21, 5.54, 20.56], [-0.15, 5.94, 20.54], [0.58, 3.22, 30.71], [-0.45, 2.21, 30.71], [0.58, 3.24, 27.21], [-0.79, 3.64, 27.21], [0.43, 3.17, 23.88], [-0.59, 2.17, 23.88], [0.52, 3.14, 20.53], [-0.86, 3.54, 20.61], [-0.45, 7.42, 30.71], [-1.47, 6.42, 30.71], [-0.44, 7.44, 27.21], [-1.81, 7.84, 27.21], [-0.59, 7.38, 23.88], [-1.61, 6.38, 23.88], [-0.49, 7.34, 20.62], [-1.85, 7.75, 20.53], [-1.13, 5.02, 30.71], [-2.15, 4.02, 30.71], [-1.12, 5.04, 27.21], [-2.49, 5.44, 27.21], [-1.28, 4.98, 23.88], [-2.3, 3.98, 23.89], [-1.18, 4.93, 20.6], [-2.54, 5.34, 20.57], [7.06, 2.62, 30.71], [6.03, 1.61, 30.71], [7.06, 2.64, 27.21], [5.69, 3.04, 27.21], [6.91, 2.58, 23.88], [5.89, 1.57, 23.88], [6.99, 2.54, 20.6], [5.63, 2.96, 20.62], [2.28, 1.41, 30.71], [1.26, 0.41, 30.71], [2.29, 1.43, 27.21], [0.92, 1.84, 27.21], [2.13, 1.37, 23.88], [1.11, 0.37, 23.87], [2.23, 1.34, 20.53], [0.86, 1.74, 20.54], [-2.83, 6.82, 30.71], [5.01, 5.82, 30.71], [-2.83, 6.84, 27.21], [4.67, 7.24, 27.21], [-2.98, 6.78, 23.87], [4.86, 5.78, 23.87], [-2.87, 6.75, 20.47], [4.62, 7.15, 20.6], [5.35, 4.42, 30.71], [4.33, 3.41, 30.71], [5.35, 4.44, 27.21], [3.99, 4.84, 27.21], [5.2, 4.38, 23.88], [4.18, 3.38, 23.88], [5.31, 4.35, 20.6], [3.93, 4.75, 20.53], [4.67, 2.02, 30.71], [3.65, 1.01, 30.71], [4.67, 2.03, 27.21], [3.31, 2.44, 27.21], [4.52, 1.98, 23.88], [3.5, 0.97, 23.88], [4.61, 1.95, 20.56], [3.25, 2.36, 20.57], [-0.11, 0.81, 30.71], [3.31, 7.62, 30.71], [-0.1, 0.83, 27.21], [7.4, 1.24, 27.21], [-0.26, 0.78, 23.88], [3.16, 7.58, 23.88], [-0.16, 0.74, 20.6], [7.33, 1.14, 20.51], [3.65, 6.22, 30.71], [2.62, 5.22, 30.71], [3.65, 6.24, 27.21], [2.28, 6.64, 27.21], [3.49, 6.18, 23.88], [2.48, 5.17, 23.88], [3.6, 6.15, 20.54], [2.22, 6.54, 20.54], [6.37, 0.21, 30.71], [0.92, 7.02, 30.71], [6.38, 0.23, 27.21], [5.01, 0.64, 27.21], [6.22, 0.17, 23.88], [0.77, 6.97, 23.88], [6.31, 0.14, 20.54], [4.95, 0.55, 20.62]], "largest_force_eV_per_A": 0.14}, "notes_on_the_results": {"warnings": ["C has few states at its Fermi level, which its faces, strain or doping can therefore move, and it's calculated without spin–orbit coupling."]}, "run_times": ["structure search with the learned potential PET-MAD and D3 (176 atoms): 699 s on 16 vCPUs (Intel Xeon).", "r²SCAN+rVV10 relaxation of a slab in our DFT code, 3 runs (72 to 176 atoms): 36 to 1,799 s each on 16 vCPUs (AMD EPYC, Intel Xeon).", "r²SCAN+rVV10 single point of a slab in our DFT code (176 atoms): 548 s on 60 vCPUs (Intel Xeon).", "r²SCAN+rVV10 single point of a slab in our DFT code, 2 runs (72 to 104 atoms): 173 to 290 s each on 16 vCPUs (Intel Xeon)."]}